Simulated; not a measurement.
{"formula": "BiSc6Se3", "space_group": "P2_1/m", "property": "plasma frequency and Fermi velocity", "method": {"name": "r²SCAN", "program": "The DFT code and BoltzTraP2 26.3.1", "known_error": "In our tests on 28 metals, its plasma frequencies missed the measured ones by 13% in the median and were mostly too high, most of all in the magnets Fe and FeSn, at 1.7 and 2.6 times the measured."}, "notes": ["BoltzTraP2 interpolated the bands from 352 irreducible k-points. The sums over the Fermi surface are at 300 K, without spin–orbit coupling. The plasma frequency is Drude's, unscreened. All electrons are taken to have one mean free path λ, which isn't calculated. Correlations that make electrons heavier are left out."], "values": {"plasma_frequency_eV": 1.69, "rms_fermi_velocity_1e5_m_per_s": 1.96, "resistivity_times_mean_free_path_1e-16_ohm_m2": 37.0, "lowest_plasma_frequency_eV": 1.38, "highest_plasma_frequency_eV": 2.11, "resistivity_times_mean_free_path_along_best_axis_1e-16_ohm_m2": 25.7, "resistivity_times_mean_free_path_along_worst_axis_1e-16_ohm_m2": 53.7}, "structure": {"cell": {"a": 11.317, "b": 3.875, "c": 11.498, "beta": 115.76}, "sites": [["Bi", "2e", 0.0794, 0.25, 0.2261], ["Sc", "2e", 0.1002, 0.25, 0.9656], ["Sc", "2e", 0.363, 0.25, 0.5107], ["Sc", "2e", 0.4467, 0.25, 0.0857], ["Sc", "2e", 0.7121, 0.25, 0.7466], ["Sc", "2e", 0.7916, 0.25, 0.2269], ["Sc", "2e", 0.9314, 0.25, 0.5833], ["Se", "2e", 0.1754, 0.25, 0.5965], ["Se", "2e", 0.4741, 0.25, 0.3377], ["Se", "2e", 0.7248, 0.25, 0.977]], "relaxed_in": "r²SCAN", "starting_structure": "a calculated one from the Alexandria database"}, "ground_state": {"method": "r²SCAN", "program": "dft", "energy_above_hull_meV_per_atom": 100, "magnetic_order": "none"}, "notes_on_the_results": {"notes": ["The plasma frequency is 2.11 eV along b, 1.48 along [101] and 1.38 at 2° from [10−1], with a root mean square of 1.69. On their own k-mesh, these sums have 0.64 states per eV and atom at the Fermi level.", "The resistivity times λ is 25.7 × 10⁻¹⁶ Ω m² along b, 42.5 at 15° from the normal to the ab plane and 53.7 at 15° from a, with a harmonic mean of 37.0."]}, "run_times": {"this_property": ["r²SCAN single point with band energies, 5 runs (20 atoms, 96 k-points): from 24 s (bands at 52 k-points) to 73 s (bands at 320 k-points) on 16 vCPUs (AMD EPYC), summing to 4.2 min.", "BoltzTraP2, band interpolation and Boltzmann transport, 3 runs (20 atoms, 11 bands): from 2 s (52 irreducible k-points) to 4 s (352 irreducible k-points) on 4 vCPUs (AMD EPYC), summing to 9 s.", "Together these used 67 vCPU-minutes."]}}